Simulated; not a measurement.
{"formula": "HfNb2Pd", "space_group": "P4mm", "property": "relaxed structure and formation energy", "method": {"name": "r²SCAN", "program": "dft", "known_error": "On alloys and other crystals with few anions or none in our tests, it missed measured formation enthalpies by 0.05 eV per atom and volumes by 1.5% on average. Its competing phases and elements may have used any of our builds. Put on one zero, their energies agreed within 0.13 meV per atom in nine of ten, but about one magnetic run in fifty ended in another state."}, "notes": ["A learned potential took the relaxation's first steps, and DFT finished it. No distortion of lower symmetry was looked for, except any that an order of spins or orbitals brings, so the crystal may be unstable against one.", "The values with spin–orbit coupling rest on a further run, with no atom moved. All the others leave it out.", "The hull is built from a list of measured and predicted phases of these elements, in the same method. Most of those were relaxed by a learned potential and then loosely by DFT, which in a few left the potential's cell as it was.", "In our tests the cohesive energies of 22 transition metals missed by 0.4 eV per atom on average, and a compound carries its elements' errors in proportion.", "The states at the Fermi level are averaged over about 0.1 eV.", "A label such as Nb1 counts that element's sites, in the structure's order.", "The formation energy is relative to hcp Hf, bcc Nb and fcc Pd (ferromagnetic in r²SCAN, unlike the real metal; the moments lower that metal by about 10 meV per Pd atom).", "Our list of phases has no other structure of this formula, so none was compared."], "structure": {"cell": {"a": 3.338, "c": 6.485}, "sites": [["Hf", "1a", 0, 0, 0], ["Nb", "1a", 0, 0, 0.4922], ["Nb", "1b", 0.5, 0.5, 0.2659], ["Pd", "1b", 0.5, 0.5, 0.753]], "relaxed_in": "r²SCAN", "before_relaxation": {"source": "a calculated one from the Alexandria database", "space_group": "P4mm", "cell": {"a": 3.357, "c": 6.511}, "sites": [["Hf", "1a", 0, 0, 0], ["Nb", "1a", 0, 0, 0.4917], ["Nb", "1b", 0.5, 0.5, 0.2645], ["Pd", "1b", 0.5, 0.5, 0.7538]]}}, "values": {"formation_energy_eV_per_atom": -0.24, "energy_above_hull_meV_per_atom": 103, "cohesive_energy_eV_per_atom": 6.07, "band_gap_eV": 0.0, "states_at_fermi_level_per_eV_per_atom": 0.77, "unenhanced_sommerfeld_coefficient_mJ_per_K2_per_mol_of_atoms": 1.81, "density_g_per_cm3": 10.82, "volume_Å3_per_atom": 18.06, "magnetic_order": "none", "formation_energy_with_spin_orbit_eV_per_atom": -0.241, "band_gap_with_spin_orbit_eV": 0.0, "states_at_fermi_level_with_spin_orbit_per_eV_per_atom": 0.78, "dimensions_of_bonding": 3, "is_polar": true, "nearest_neighbours_Å": {"Nb–Nb": 2.78, "Hf–Pd": 2.85}, "neighbours": {"Hf": "4 Pd at 2.85 Å, 6 Nb (4 at 2.92, 1 at 3.19 and 1 at 3.29 Å) and 4 Hf at 3.34 Å", "Nb1": "8 Nb (4 at 2.78 and 4 at 3.34 Å), 4 Pd at 2.90 Å and 2 Hf at 3.19 and 3.29 Å", "Nb2": "8 Nb (4 at 2.78 and 4 at 3.34 Å), 4 Hf at 2.92 Å and 2 Pd at 3.16 and 3.33 Å", "Pd": "4 Hf at 2.85 Å, 6 Nb (4 at 2.90, 1 at 3.16 and 1 at 3.33 Å) and 4 Pd at 3.34 Å"}, "lowest_mixture_of_other_formulas": [{"formula": "Hf2Nb2Pd", "space_group": "I4/mmm", "share_of_atoms": 0.357, "formation_energy_eV_per_atom": -0.323, "structure_is_by_analogy": true}, {"formula": "Nb", "share_of_atoms": 0.357}, {"formula": "Hf3Pd5", "space_group": "P4/mmm", "share_of_atoms": 0.286, "formation_energy_eV_per_atom": -0.797, "structure_is_by_analogy": true}], "energy_above_that_mixture_meV_per_atom": 103}, "notes_on_the_results": {"notes": ["No lower state came from starting with parallel or opposed spins."]}, "run_times": {"relaxation_and_ground_state": ["The learned potential PET-MAD, first guess at the structure, which DFT may not use (4 atoms): 13 s on 4 vCPUs (AMD EPYC).", "r²SCAN single point, 19 runs: from 9 s (4 atoms, 512 k-points, light settings) to 44 s (8 atoms, 216 k-points, spin-polarised, light settings) on 4 vCPUs (Intel Xeon), summing to 5.9 min.", "r²SCAN relaxation (4 atoms, 512 k-points, 6 steps): 26 s on 4 vCPUs (Intel Xeon).", "r²SCAN relaxation (4 atoms, 2,744 k-points, 6 steps): 36 s on 16 vCPUs (Intel Xeon).", "r²SCAN single point with band energies (4 atoms, 576 k-points, bands at 269 k-points): 25 s on 4 vCPUs (Intel Xeon).", "r²SCAN single point with density of states (4 atoms, 2,000 k-points): 36 s on 4 vCPUs (Intel Xeon).", "r²SCAN+SOC single point with density of states (4 atoms, 2,000 k-points): 50 s on 16 vCPUs (Intel Xeon).", "Together these used 53 vCPU-minutes."]}}